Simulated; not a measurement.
{"formula": "Fe3(BO3)F3", "space_group": "P6_3/m", "property": "band gap", "method": {"name": "HSE06, without phonons or spin–orbit coupling", "program": "dft", "known_error": "In our tests on 44 magnetic insulators of 3d metals, HSE06 missed the measured gap, mostly an edge of absorption, by 0.7 eV on average, and was usually too wide."}, "notes": ["Excitations within a partly filled d shell can absorb light far below this gap.", "The remaining notes are on the crystal's structure and ground state.", "r²SCAN+U can choose the wrong magnetic order, or give one to a crystal that really has none."], "caution": "The crystal's structure or ground state is in some doubt; see the notes after the results.", "values": {"band_gap_eV": 3.63, "gap_type": "indirect", "valence_top_at": "L", "conduction_bottom_at": "Γ", "least_direct_gap_eV": 3.88, "least_direct_gap_at": "Γ", "sizes_of_the_largest_moments_within_atomic_spheres_μB": {"Fe": 3.42}}, "structure": {"cell": {"a": 8.887, "c": 3.342}, "sites": [["Fe", "6h", 0.3691, 0.0306, 0.25], ["B", "2c", "1/3", "2/3", 0.25], ["O", "6h", 0.1553, 0.6007, 0.25], ["F", "6h", 0.2947, 0.2064, 0.25]], "relaxed_in": "r²SCAN+U (U = 2.5 eV on Fe)", "starting_structure": "a calculated one from the Open Quantum Materials Database"}, "ground_state": {"method": "r²SCAN+U", "program": "dft", "energy_above_hull_meV_per_atom": 0, "band_gap_eV": 3.01, "magnetic_order": "antiferromagnetic"}, "notes_on_the_results": {"notes": ["The remaining notes are on the crystal's structure and ground state.", "The lowest calculated mixture of competing phases rests on the fitted energy of Fe, with which that metal's compounds are usually off by 0.1 eV for each of its atoms, and seldom by over 0.3. Alloys and other metal-rich compounds of Fe are left out in r²SCAN+U, and one of them might lower the mixture."]}, "run_times": {"this_property": ["HSE06 single point with band energies (20 atoms, 54 k-points, bands at 4 k-points, spin-polarised): 99 s on 16 vCPUs (AMD EPYC)."]}}